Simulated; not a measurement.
{"formula": "MgSc2V2O8", "space_group": "C2", "property": "relaxed structure and formation energy", "method": {"name": "r²SCAN+U (U = 1 eV on V)", "program": "dft", "known_error": "On oxides and halides with a U in our tests, it missed measured formation enthalpies by 0.03 eV per atom and volumes by 1% on average. Its competing phases and elements may have used any of our builds. Put on one zero, their energies agreed within 0.13 meV per atom in nine of ten, but about one magnetic run in fifty ended in another state."}, "notes": ["A learned potential took the relaxation's first steps, and DFT finished it. No distortion of lower symmetry was looked for, except any that an order of spins or orbitals brings, so the crystal may be unstable against one.", "The hull is built from a list of measured and predicted phases of these elements, in the same method. Most of those were relaxed by a learned potential and then loosely by DFT, which in a few left the potential's cell as it was.", "The energies of the metals with a U, and of O₂, F₂ and Cl₂, each have a shift that is fitted to measured formation enthalpies.", "A label such as Sc1 counts that element's sites, in the structure's order.", "The relaxed crystal is itself among the listed phases, one from the Materials Project.", "In our tests on six oxides and oxyhalides of Ti or V with one d electron, the gap in r²SCAN with a U was 0.1 to 0.7 eV too narrow in three, but about 0.8 too wide in the three whose measured gaps are only 0.1 to 0.2 eV.", "r²SCAN+U can choose the wrong magnetic order, or give one to a crystal that really has none.", "A U can give moments to a compound with one d electron that really has none, as it does the metal SrVO₃, and VO₂, whose ions really pair."], "caution": "Some of these results are doubtful; see the notes after them.", "values": {"formation_energy_eV_per_atom": -3.067, "energy_above_hull_meV_per_atom": 83, "band_gap_eV": 1.13, "gap_is_direct": false, "least_direct_gap_eV": 1.26, "density_g_per_cm3": 3.48, "volume_Å3_per_atom": 12.63, "magnetic_order": "ferromagnetic", "kind_of_order_is_decided_in_this_method": false, "net_moment_μB_per_formula_unit": 2.0, "dimensions_of_bonding": 3, "is_polar": true, "nearest_neighbours_Å": {"V–O": 1.84, "Mg–O": 1.98, "Sc–O": 2.03}, "neighbours": {"Mg": "4 O at 1.98 Å [MgO₄, with angles of 85, 109, 113 and 117°]", "Sc1": "6 O (2 at 2.03, 2 at 2.10 and 2 at 2.28 Å) [ScO₆ octahedron, uneven bonds, angles 74 to 117°]", "Sc2": "6 O (2 at 2.05, 2 at 2.07 and 2 at 2.16 Å) [ScO₆ octahedron, angles 77 to 111°]", "V1": "6 O (2 at 1.86, 2 at 1.88 and 2 at 2.10 Å) [VO₆ octahedron, uneven bonds, angles 78 to 101°]", "V2": "6 O (2 at 1.84, 2 at 1.89 and 2 at 2.17 Å) [VO₆ octahedron, uneven bonds, angles 76 to 109°]", "O1 and O2": "1 V at 1.84 to 1.86 Å, 1 Mg at 1.98 Å and 1 Sc at 2.03 to 2.05 Å", "O3": "2 V at 1.89 and 2.10 Å and 2 Sc at 2.07 and 2.28 Å", "O4": "2 V at 1.88 and 2.17 Å and 2 Sc at 2.10 and 2.16 Å"}, "shortest_distances_of_other_pairs_Å": {"Mg–V": 2.76, "Sc–V": 3.06, "V–V": 3.15, "Sc–Sc": 3.33, "Mg–Sc": 3.36}, "lowest_mixture_of_other_formulas": [{"formula": "Sc2O3", "space_group": "Ia-3", "share_of_atoms": 0.359, "formation_energy_eV_per_atom": -3.946, "structure_is_from": "the Materials Project"}, {"formula": "Mg3V2O8", "space_group": "Cmce", "share_of_atoms": 0.333, "formation_energy_eV_per_atom": -2.774, "structure_is_from": "the Materials Project"}, {"formula": "V3O5", "space_group": "P-1", "share_of_atoms": 0.246, "formation_energy_eV_per_atom": -2.519, "structure_is_from": "the Materials Project"}, {"formula": "ScVO4", "space_group": "I4_1/amd", "share_of_atoms": 0.061, "formation_energy_eV_per_atom": -3.066, "structure_is_from": "the Materials Project"}], "energy_above_that_mixture_meV_per_atom": 83}, "structure": {"cell": {"a": 6.121, "b": 14.145, "c": 4.856, "beta": 128.62}, "sites": [["Mg", "2a", 0, 0, 0], ["Sc", "2a", 0, 0.3222, 0], ["Sc", "2b", 0, 0.6629, 0.5], ["V", "2a", 0, 0.8046, 0], ["V", "2b", 0, 0.1639, 0.5], ["O", "4c", 0.1892, 0.0812, 0.4232], ["O", "4c", 0.2207, 0.8966, 0.007], ["O", "4c", 0.2389, 0.2033, 0.976], ["O", "4c", 0.2377, 0.7715, 0.4794]], "relaxed_in": "r²SCAN+U (U = 1 eV on V)", "before_relaxation": {"source": "a calculated one from the Materials Project", "space_group": "C2", "cell": {"a": 6.18, "b": 14.205, "c": 4.935, "beta": 128.37}, "sites": [["Mg", "2a", 0, 0, 0], ["Sc", "2a", 0, 0.3226, 0], ["Sc", "2b", 0, 0.6627, 0.5], ["V", "2a", 0, 0.803, 0], ["V", "2b", 0, 0.1648, 0.5], ["O", "4c", 0.1896, 0.0809, 0.4204], ["O", "4c", 0.2206, 0.8967, 0.0036], ["O", "4c", 0.2434, 0.2027, 0.9807], ["O", "4c", 0.2425, 0.7715, 0.4834]]}}, "notes_on_the_results": {"notes": ["Through its 4 O, Mg shares an edge with 1 V, and corners with 4 Sc and 2 V. Through its 6 O, each Sc shares edges with 2 Sc and 4 V, and corners with 2 Mg and 2 V. Through its 6 O, V1 shares edges with 1 Mg, 4 Sc and 2 V, and corners with 2 Sc. Through its 6 O, V2 shares edges with 4 Sc and 2 V, and corners with 2 Mg and 2 Sc.", "The formation energy is relative to hcp Mg, hcp Sc (ferromagnetic in r²SCAN, unlike the real metal; the moments lower that metal by about 40 meV per Sc atom), V's fitted energy and O₂'s fitted energy.", "Learned potentials relaxed some other structures of this formula and put them higher, and DFT didn't calculate them, so one may still be lower.", "The magnetic order is undecided, since the lowest states are too close to rank with confidence.", "Occupations of the d shells' natural orbitals, out of 1 for each spin, with U = 1 eV on V: V1, majority 0.98, 0.35, 0.31, 0.24, 0.23 and minority 0.30 × 2, 0.20, 0.18, 0.12; V2, majority 0.98, 0.33, 0.32, 0.24, 0.21 and minority 0.29 × 2, 0.19 × 2, 0.12.", "The electrons with a U may settle in several states, and this is the lowest that a search found in this cell.", "The band gap is indirect, from the zone-boundary point k = (0.5, 0.5, −0.5) to Γ. Both edges of the gap belong to the majority spin. The least direct gap within one spin lies at a point near k = (0.44, 0, −0.04). Here k is in the reciprocal axes of the conventional cell."]}, "run_times": {"relaxation_and_ground_state": ["The learned potential PET-OMat, first guess at the structure, which DFT may not use (13 atoms): 8 s on 4 vCPUs (Intel Xeon).", "r²SCAN+U single point, 11 runs (13 atoms): from 11 s (63 k-points, light settings) to 52 s (96 k-points, spin-polarised, light settings) on 4 vCPUs, summing to 5.1 min.", "r²SCAN+U single point, 12 runs (spin-polarised): from 15 s (26 atoms, 30 k-points, light settings) to 2.7 min (52 atoms, 96 k-points) on 16 vCPUs (AMD EPYC), summing to 7.1 min.", "r²SCAN+U search for the lowest filling of the orbitals, 2 runs (13 atoms, 15 k-points, spin-polarised, light settings): 13 to 34 s each on 4 vCPUs.", "r²SCAN+U relaxation (13 atoms, 63 k-points, spin-polarised, 7 steps): 16 s on 16 vCPUs (AMD EPYC).", "r²SCAN+U single point with band energies, 3 runs (13 atoms, 384 k-points, spin-polarised): from 25 s (bands at 49 k-points) to 34 s (bands at 135 k-points) on 16 vCPUs (AMD EPYC), summing to 84 s.", "Together these used 2.7 vCPU-hours."]}}